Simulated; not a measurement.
{"formula": "La8Co2In3", "space_group": "Pmn2_1", "property": "orbital make-up of the electronic states", "method": {"name": "r²SCAN, with Löwdin's projections of the states", "program": "our DFT code", "known_error": "In our tests on 61 crystals, our DFT code and VASP agreed within 0.05 eV on a centre and 1 point on a share nine times in ten, but another choice of orbitals often changes a share by 10 to 60% of itself, and typically moves a centre by 0.1 eV, or by 0.3 for an early metal's d and 0.7 for a metal's p."}, "notes": ["Our DFT code projects the states on free atoms' orbitals, made orthogonal by Löwdin's method, and our own script averages over energy, so counts and shares are approximate.", "A shell's centre is the mean energy of the middle 80% of its filled states, over all its element's atoms, and its marks are the means around their 10% and 90% points. Its count includes its share of the bonds, so a formally empty shell has one too.", "Energies are from the Fermi level, and states are counted down to −12 eV, or −17 for La 5d, In 5s and In 5p. A shell may have gaps between its marks, so its centre is a mean and needn't be a level. Weight in a distant band can pull a mark far out, and the centre too.", "Densities of states are of both spins, and are converged to about 5%, except beside narrow peaks and in dips. Those at the Fermi level are averaged over about 0.1 eV, so beside a steep edge they take in its tail.", "The rest of the states lies in shells that aren't named, such as most elements' outer s, or in no orbital, as between the atoms. Most metals' empty p shells aren't projected on, so their neighbours' counts and shares take in part of that weight.", "The d shell of La is wide enough to take in part of the neighbours' states, so its weight in the filled states and at the Fermi level can be too high.", "The f shell of La is empty in the free atom, so its count is mixed in from other states, and its weight in the filled states and at the Fermi level depends much on the projection.", "These states are calculated without spin–orbit coupling, which would split In 5p.", "The remaining notes are on the crystal's structure and ground state.", "r²SCAN puts the magnetic metals Cr, Fe and Co too low in energy beside many of their compounds, so one that has been made can seem unstable, most of all where that element is among its competing phases.", "r²SCAN can give a metal moments that are too large, or that the real one lacks, and can choose the wrong order."], "values": {"filled_shells": {"La 5d": {"electrons_per_atom": 2.3, "centre_eV": -1.45, "lower_mark_eV": -4.0, "upper_mark_eV": -0.3}, "La 4f": {"electrons_per_atom": 0.2, "centre_eV": -1.09, "lower_mark_eV": -2.7, "upper_mark_eV": -0.2}, "Co 3d": {"electrons_per_atom": 7.8, "centre_eV": -1.83, "lower_mark_eV": -2.8, "upper_mark_eV": -0.8}, "In 5s": {"electrons_per_atom": 1.2, "centre_eV": -5.38, "lower_mark_eV": -5.8, "upper_mark_eV": -4.3}, "In 5p": {"electrons_per_atom": 2.2, "centre_eV": -1.33, "lower_mark_eV": -2.4, "upper_mark_eV": -0.4}}, "states_at_the_fermi_level_per_eV_per_atom": 0.68, "mean_states_per_eV_per_atom_in_ranges_from_the_fermi_level": {"−1.5 to 0 eV": 1.11, "−0.3 to 0 eV": 0.86, "0 to 0.3 eV": 0.67, "0 to 1.5 eV": 1.22}, "shares_at_the_fermi_level_percent": {"La 5d": 63, "In 5p": 11, "Co 3d": 10, "La 4f": 7, "In 5s": 1, "the rest": 9}, "states_at_the_fermi_level_per_eV_per_atom_of_its_element": {"La 5d": 0.69, "La 4f": 0.076, "Co 3d": 0.42, "In 5s": 0.016, "In 5p": 0.33}}, "structure": {"cell": {"a": 10.493, "b": 10.027, "c": 7.278}, "sites": [["La", "2a", 0, 0.0253, 0], ["La", "2a", 0, 0.0331, 0.4548], ["La", "2a", 0, 0.3485, 0.725], ["La", "2a", 0, 0.6584, 0.0714], ["La", "4b", 0.1977, 0.5435, 0.4461], ["La", "4b", 0.2155, 0.8151, 0.7062], ["Co", "2a", 0, 0.6499, 0.6463], ["Co", "2a", 0, 0.7838, 0.3697], ["In", "2a", 0, 0.3342, 0.2003], ["In", "4b", 0.239, 0.8456, 0.2211]], "relaxed_in": "r²SCAN", "starting_structure": "a calculated one from the Open Quantum Materials Database"}, "ground_state": {"method": "r²SCAN", "program": "our DFT code", "energy_above_hull_meV_per_atom": 22, "magnetic_order": "antiferromagnetic"}, "notes_on_the_results": {"notes": ["Within 1.5 eV of the Fermi level the density of states, per eV and atom and averaged over about 0.1 eV, is highest (1.77) at the upper end of that range. Within 1.5 eV of the Fermi level it is lowest (0.64) at +0.10 eV."]}, "run_times": {"this_property": ["Our DFT code, r²SCAN single point with density of states (52 atoms, 60 k-points, 252-point k-mesh for the density of states, spin-polarised): 56 min on 16 vCPUs (Intel Xeon)."]}}